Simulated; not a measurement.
{"formula": "Bi5O7(NO3)", "space_group": "P2_1/c", "property": "orbital make-up of the electronic states", "method": {"name": "r²SCAN, with Löwdin's projections of the states", "program": "our DFT code", "known_error": "In our tests on 61 crystals, our DFT code and VASP agreed within 0.05 eV on a centre and 1 point on a share nine times in ten, but another choice of orbitals often changes a share by 10 to 60% of itself, and typically moves a centre by 0.1 eV, or by 0.3 for an early metal's d and 0.7 for a metal's p."}, "notes": ["Our DFT code projects the states on free atoms' orbitals, made orthogonal by Löwdin's method, and our own script averages over energy, so counts and shares are approximate.", "A shell's centre is the mean energy of the middle 80% of its filled states, over all its element's atoms, and its marks are the means around their 10% and 90% points. Its count includes its share of the bonds, so a formally empty shell has one too.", "What a shell has below the lowest energy that is counted, as in the 2s bands of N, O and F, is left out, so its count can be short.", "Energies are from the valence-band top, and states are counted down to −12 eV, or −17 for Bi 6s. A shell may have gaps between its marks, so its centre is a mean and needn't be a level. Weight in a distant band can pull a mark far out, and the centre too.", "The shares of the highest filled and the lowest empty state are means over any states that are degenerate with them. Those within 0.3 eV can differ, since a flatter band nearby can outweigh that state.", "The rest of the states lies in shells that aren't named, such as most elements' outer s, or in no orbital, as between the atoms.", "These states are calculated without spin–orbit coupling, which would split Bi 6p."], "structure": {"cell": {"a": 8.644, "b": 23.362, "c": 5.559, "beta": 108.34}, "sites": [["Bi", "4e", 0.0013, 0.2014, 0.1984], ["Bi", "4e", 0.3018, 0.5613, 0.4132], ["Bi", "4e", 0.3476, 0.6879, 0.905], ["Bi", "4e", 0.3478, 0.189, 0.8778], ["Bi", "4e", 0.3622, 0.0615, 0.4013], ["N", "4e", 0.0035, 0.0741, 0.6867], ["O", "4e", 0.0692, 0.6105, 0.9789], ["O", "4e", 0.0685, 0.5302, 0.7821], ["O", "4e", 0.145, 0.7453, 0.6602], ["O", "4e", 0.1496, 0.083, 0.8171], ["O", "4e", 0.1596, 0.234, 0.6006], ["O", "4e", 0.2525, 0.641, 0.529], ["O", "4e", 0.3986, 0.1455, 0.5705], ["O", "4e", 0.4579, 0.5291, 0.7729], ["O", "4e", 0.4805, 0.7427, 0.7164], ["O", "4e", 0.4877, 0.5968, 0.2937]], "relaxed_in": "r²SCAN", "starting_structure": "a measured one from the Crystallography Open Database"}, "values": {"filled_shells": {"Bi 6s": {"electrons_per_atom": 1.7, "centre_eV": -7.91, "lower_mark_eV": -9.9, "upper_mark_eV": -1.0}, "Bi 6p": {"electrons_per_atom": 1.4, "centre_eV": -3.05, "lower_mark_eV": -5.1, "upper_mark_eV": -0.8}, "N 2p": {"electrons_per_atom": 1.8, "centre_eV": -8.37, "lower_mark_eV": -8.7, "upper_mark_eV": -7.9}, "O 2p": {"electrons_per_atom": 4.9, "centre_eV": -2.49, "lower_mark_eV": -7.1, "upper_mark_eV": -0.6}}, "shares_within_0.3_eV_of_the_valence_band_top_percent": {"O 2p": 75, "Bi 6s": 14, "Bi 6p": 9, "the rest": 2}, "shares_within_0.3_eV_of_the_conduction_band_bottom_percent": {"O 2p": 48, "N 2p": 31, "Bi 6p": 14, "Bi 6s": 1, "the rest": 6}, "shares_of_the_highest_filled_state_percent": {"O 2p": 74, "Bi 6s": 15, "Bi 6p": 8, "the rest": 2}, "shares_of_the_lowest_empty_state_percent": {"O 2p": 43, "N 2p": 27, "Bi 6p": 22, "Bi 6s": 1, "the rest": 7}}, "ground_state": {"method": "r²SCAN", "program": "our DFT code", "energy_above_hull_meV_per_atom": 0, "magnetic_order": "none"}, "notes_on_the_results": {"notes": ["The remaining notes are on the crystal's structure and ground state.", "Without spin–orbit coupling, a wide gap in r²SCAN of an oxide of Bi is typically within about 10% of the measured edge of absorption."]}, "run_times": {"this_property": ["Our DFT code, r²SCAN single point with density of states (64 atoms, 45 k-points, 231-point k-mesh for the density of states): 7.7 min on 16 vCPUs (AMD EPYC)."]}}